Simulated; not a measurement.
{"formula": "CaRh4P3", "space_group": "P4/mmm", "property": "Bader charges", "method": {"name": "r²SCAN, with Bader's analysis of the density", "program": "our DFT code", "known_error": "In our tests on over 100 crystals, our DFT code's and VASP's mean charges of an element differed by 0.01 e in the median, and by about 0.3 e at most, in perchlorates, where our DFT code's match a calculation with all the electrons."}, "notes": ["Sites are numbered by element in the order of the structure's list, and are given only where an element's atoms differ by 0.05 e or more.", "A Bader charge is not an oxidation state: in a salt it's usually smaller, and in an alloy it also counts how the atoms share the space.", "Our own script averages the atoms' charges, and gives any maximum of the density on a bond between two like atoms of a non-metal or metalloid to those atoms.", "Electrons between the atoms, as in an electride, count as an atom's unless the density has a maximum there."], "values": {"mean_charges_e": {"Ca": 1.4, "Rh": -0.18, "P": -0.23}, "charges_of_unlike_sites_e": {"P1": 0.0, "P2": -0.34}, "mean_basin_volumes_Å3": {"Ca": 12.0, "Rh": 16.0, "P": 14.6}}, "structure": {"cell": {"a": 3.962, "c": 7.624}, "sites": [["Ca", "1a", 0, 0, 0], ["Rh", "4i", 0, 0.5, 0.3167], ["P", "1b", 0, 0, 0.5], ["P", "2h", 0.5, 0.5, 0.1535]], "relaxed_in": "r²SCAN", "starting_structure": "a calculated one from the Alexandria database"}, "ground_state": {"method": "r²SCAN", "program": "our DFT code", "energy_above_hull_meV_per_atom": 5, "magnetic_order": "none"}, "run_times": {"this_property": ["Our DFT code, r²SCAN single point with Bader charges (8 atoms, 810 k-points): 26 s on 4 vCPUs (AMD EPYC)."]}}